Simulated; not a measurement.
{"formula": "La5Rh2In2", "space_group": "Cmce", "property": "orbital make-up of the electronic states", "method": {"name": "r²SCAN, with Löwdin's projections of the states", "program": "our DFT code", "known_error": "In our tests on 61 crystals, our DFT code and VASP agreed within 0.05 eV on a centre and 1 point on a share nine times in ten, but another choice of orbitals often changes a share by 10 to 60% of itself, and typically moves a centre by 0.1 eV, or by 0.3 for an early metal's d and 0.7 for a metal's p."}, "notes": ["Our DFT code projects the states on free atoms' orbitals, made orthogonal by Löwdin's method, and our own script averages over energy, so counts and shares are approximate.", "A shell's centre is the mean energy of the middle 80% of its filled states, over all its element's atoms, and its marks are the means around their 10% and 90% points. Its count includes its share of the bonds, so a formally empty shell has one too.", "Energies are from the Fermi level, and states are counted down to −12 eV, or −17 for La 5d, In 5s and In 5p. A shell may have gaps between its marks, so its centre is a mean and needn't be a level. Weight in a distant band can pull a mark far out, and the centre too.", "Densities of states are of both spins, and are converged to about 5%, except beside narrow peaks and in dips. Those at the Fermi level are averaged over about 0.1 eV, so beside a steep edge they take in its tail.", "The rest of the states lies in shells that aren't named, such as most elements' outer s, or in no orbital, as between the atoms. Most metals' empty p shells aren't projected on, so their neighbours' counts and shares take in part of that weight.", "The d shell of La is wide enough to take in part of the neighbours' states, so its weight in the filled states and at the Fermi level can be too high.", "The f shell of La is empty in the free atom, so its count is mixed in from other states, and its weight in the filled states and at the Fermi level depends much on the projection.", "These states are calculated without spin–orbit coupling, which would split In 5p."], "structure": {"cell": {"a": 16.39, "b": 7.154, "c": 9.075}, "sites": [["La", "4a", 0, 0, 0], ["La", "16g", 0.1201, 0.1457, 0.3211], ["Rh", "8f", 0, 0.1433, 0.615], ["In", "8d", 0.2122, 0, 0]], "relaxed_in": "r²SCAN", "starting_structure": "a calculated one from the Alexandria database"}, "values": {"filled_shells": {"La 5d": {"electrons_per_atom": 2.1, "centre_eV": -1.76, "lower_mark_eV": -3.9, "upper_mark_eV": -0.3}, "La 4f": {"electrons_per_atom": 0.2, "centre_eV": -1.6, "lower_mark_eV": -3.1, "upper_mark_eV": -0.2}, "Rh 4d": {"electrons_per_atom": 8.3, "centre_eV": -2.51, "lower_mark_eV": -3.2, "upper_mark_eV": -1.6}, "In 5s": {"electrons_per_atom": 1.3, "centre_eV": -5.25, "lower_mark_eV": -6.0, "upper_mark_eV": -3.4}, "In 5p": {"electrons_per_atom": 2.0, "centre_eV": -1.2, "lower_mark_eV": -3.1, "upper_mark_eV": -0.3}}, "states_at_the_fermi_level_per_eV_per_atom": 0.71, "mean_states_per_eV_per_atom_in_ranges_from_the_fermi_level": {"−1.5 to 0 eV": 0.81, "−0.3 to 0 eV": 0.69, "0 to 0.3 eV": 0.73, "0 to 1.5 eV": 0.99}, "shares_at_the_fermi_level_percent": {"La 5d": 56, "In 5p": 19, "Rh 4d": 7, "La 4f": 7, "In 5s": 1, "the rest": 11}, "states_at_the_fermi_level_per_eV_per_atom_of_its_element": {"La 5d": 0.71, "La 4f": 0.087, "Rh 4d": 0.22, "In 5s": 0.046, "In 5p": 0.6}}, "ground_state": {"method": "r²SCAN", "program": "our DFT code", "energy_above_hull_meV_per_atom": 82, "magnetic_order": "none"}, "notes_on_the_results": {"notes": ["Within 1.5 eV of the Fermi level the density of states, per eV and atom and averaged over about 0.1 eV, is highest (1.36) at +1.30 eV. Within 1.5 eV of the Fermi level it is lowest (0.64) at −0.45 eV."]}, "run_times": {"this_property": ["Our DFT code, r²SCAN single point with density of states (18 atoms, 144 k-points, 800-point k-mesh for the density of states): 3.0 min on 16 vCPUs (Intel Xeon)."]}}